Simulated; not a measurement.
{"formula": "CuGaO2", "space_group": "R-3m", "property": "the optical frequencies, with the atoms that move in each", "method": {"name": "lattice dynamics at Γ, starting from the crystal as relaxed in r²SCANh", "program": "our DFT code", "run_in": "r²SCANh", "as_run": ["Our DFT code calculated the vibrations at Γ by perturbation theory in r²SCANh, for the relaxed crystal."], "in_general": "The harmonic frequencies at the zone centre of the primitive cell are calculated in the ground state's own method and magnetic order, for a metal or an insulator. They leave out the longitudinal shift, anharmonicity and the rest of the zone, so they can't show that a crystal is stable. Against 15 or more crystals' measurements, r²SCAN's and HSE06's highest frequency was typically 2 or 3% off, more if soft. Our DFT code gives the force constants, or VASP the forces on displaced atoms, from which our own scripts take them. The scripts impose the crystal's symmetry and the acoustic sum rule, and find the modes."}, "notes": ["Our DFT code calculated the vibrations at Γ by perturbation theory in r²SCANh, for the relaxed crystal."], "structure": {"cell": {"a": 2.96, "c": 17.104}, "sites": [["Cu", "3a", 0, 0, 0], ["Ga", "3b", 0, 0, 0.5], ["O", "6c", 0, 0, 0.108]], "relaxed_in": "r²SCANh", "starting_structure": "a calculated one from the Materials Project"}, "values": {"lowest_optical_vibration_at_Γ_in_cm⁻¹": 133, "highest_vibration_at_Γ_without_the_longitudinal_shift_in_cm⁻¹": 740}, "notes_on_the_results": {"notes": ["Optical vibrations at Γ in cm⁻¹, each with the element that has the largest share of its kinetic energy: 133 (×2, 60% Cu), 353 (52% Ga), 376 (×2, 100% O), 391 (×2, 76% O), 632 (80% O), 740 (100% O). In a polar crystal these are the transverse frequencies.", "Each element's frequency in cm⁻¹, if one of its atoms moved in every primitive cell, all in step, with the other atoms held, as a root mean square over sites and directions: Cu 217, Ga 240 and O 480. That leaves out the forces between an atom and its own copies, the nearest 3.0 Å away, so an atom that moved alone could be far faster. The root mean square of all the frequencies at Γ, with the three acoustic ones as zero, is 376 cm⁻¹."]}, "run_times": {"this_calculation": ["Our DFT code, r²SCANh DFPT Γ-point phonons with their ground state (4 atoms, 432 k-points): 6.4 min on 16 vCPUs (AMD EPYC)."]}}